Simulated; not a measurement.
{"formula": "TbNi12B6", "space_group": "R-3m", "property": "relaxed structure and formation energy", "method": {"name": "r²SCAN", "program": "our DFT code", "known_error": "On compounds of trivalent lanthanides with 4f in the core in our tests, it missed measured volumes by 1.5% and five formation enthalpies by 0.1 eV per atom on average. Its competing phases and elements may have used any of our builds. Put on one zero, their energies agreed within 0.13 meV per atom in nine of ten, but about one magnetic run in fifty ended in another state."}, "notes": ["A learned potential took the relaxation's first steps, and DFT finished it. No distortion of lower symmetry was looked for, except any that an order of spins or orbitals brings, so the crystal may be unstable against one.", "The hull is built from a list of measured and predicted phases of these elements, in the same method. Most of those were relaxed by a learned potential and then loosely by DFT, which in a few left the potential's cell as it was.", "The states at the Fermi level are averaged over about 0.1 eV.", "A label such as Ni1 counts that element's sites, in the structure's order.", "Tb is calculated as trivalent, with its 4f electrons held in the core, so their moment and levels are left out. Its PAW file is pslibrary's, regenerated with an added f projector that was set by agreement with VASP.", "Holding 4f in the core leaves false steps in formation energy from one lanthanide to the next. The energy above the hull mostly cancels these steps. A frozen 4f shell overstates the lanthanides' contraction."], "structure": {"cell": {"a": 9.418, "c": 7.313}, "sites": [["Tb", "3a", 0, 0, 0], ["Ni", "18g", 0.3694, 0, 0.5], ["Ni", "18h", 0.0889, 0.9111, 0.365], ["B", "18h", 0.1451, 0.8549, 0.6201]], "relaxed_in": "r²SCAN", "before_relaxation": {"source": "a calculated one from the Materials Project", "space_group": "R-3m", "cell": {"a": 9.463, "c": 7.361}, "sites": [["Tb", "3a", 0, 0, 0], ["Ni", "18g", 0.3691, 0, 0.5], ["Ni", "18h", 0.0883, 0.9117, 0.3648], ["B", "18h", 0.1444, 0.8556, 0.6212]]}}, "values": {"formation_energy_eV_per_atom": -0.403, "energy_above_hull_meV_per_atom": 0, "band_gap_eV": 0.0, "states_at_fermi_level_per_eV_per_atom": 0.47, "unenhanced_sommerfeld_coefficient_mJ_per_K2_per_mol_of_atoms": 1.11, "density_g_per_cm3": 8.23, "volume_Å3_per_atom": 9.86, "magnetic_order_without_4f_moments": "none", "dimensions_of_bonding": 3, "is_polar": false, "nearest_neighbours_Å": {"Ni–B": 2.02, "Tb–Ni": 3.04}, "neighbours": {"Tb": "18 Ni (6 at 3.04 and 12 at 3.22 Å) and 6 B at 3.09 Å [6 more B at 3.65 Å]", "Ni1": "4 B (2 at 2.02 and 2 at 2.05 Å), 7 Ni at 2.46 to 2.54 Å and 2 Tb at 3.22 Å", "Ni2": "3 B (2 at 2.07 and 1 at 2.08 Å), 9 Ni at 2.45 to 2.58 Å and 1 Tb at 3.04 Å", "B": "7 Ni at 2.02 to 2.08 Å and 1 Tb at 3.09 Å [BNi₇Tb square antiprism]"}, "lowest_mixture_of_other_formulas": [{"formula": "Tb3Ni19B10", "space_group": "C2/m", "share_of_atoms": 0.561, "formation_energy_eV_per_atom": -0.439, "structure_is_from": "the Materials Project"}, {"formula": "Ni2B", "space_group": "I4/mcm", "share_of_atoms": 0.368, "formation_energy_eV_per_atom": -0.288, "structure_is_from": "the Materials Project"}, {"formula": "Ni3B", "space_group": "Pnma", "share_of_atoms": 0.07, "formation_energy_eV_per_atom": -0.241, "structure_is_from": "the Materials Project"}], "energy_above_that_mixture_meV_per_atom": -33}, "measured": ["Measured on TbNi12B6 (Cmc21): volume 10.18 Å³/atom (diffraction)."], "notes_on_the_results": {"notes": ["The formation energy is relative to hcp Tb (taken without spin, though weak 5d moments would lower that metal by about 20 meV per atom in r²SCAN with 4f frozen), ferromagnetic fcc Ni and α-rhombohedral B.", "Another structure of this formula, a measured one (COD 1511627) in space group Cmc2_1, lies 2 meV per atom below the crystal, which counts as a tie, and has nearly the same volume.", "The relaxed crystal is itself among the listed phases, one from the Materials Project, and the Materials Project or the COD lists a sample in its space group.", "No lower state came from starting with parallel or opposed spins."]}, "run_times": {"relaxation_and_ground_state": ["The learned potential PET-OMat, first guess at the structure, which DFT may not use (19 atoms): 7 s on 4 vCPUs (AMD EPYC).", "Our DFT code, r²SCAN single point, 11 runs: from 14 s (19 atoms, 176 k-points, light settings) to 58 s (38 atoms, 108 k-points, spin-polarised, light settings) on 4 vCPUs, summing to 6.1 min.", "Our DFT code, r²SCAN single point (38 atoms, 108 k-points, spin-polarised, light settings): 24 s on 16 vCPUs (AMD EPYC).", "Our DFT code, r²SCAN relaxation (19 atoms, 208 k-points, 5 steps): 28 s on 4 vCPUs (Intel Xeon 6975P-C).", "Our DFT code, r²SCAN single point with band energies (19 atoms, 275 k-points, bands at 164 k-points): 83 s on 4 vCPUs (Intel Xeon 6975P-C).", "Together these used 39 vCPU-minutes."]}}